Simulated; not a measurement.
{"formula": "La2MnO6", "space_group": "C2/c", "property": "electric field gradients and quadrupole couplings", "method": {"name": "r²SCAN+U (U = 1.7 eV on Mn)", "program": "dft", "known_error": "In our tests on 74 crystals, none a known magnet or with a U, 83 quadrupole couplings lay typically 10% from the measured ones, but small ones can be far off, and in four salts with nearly degenerate d orbitals Fe's Mössbauer splittings were mostly 1.6 to 3 times too large."}, "notes": ["The gradients are for atoms at rest. Vzz is the tensor's principal value of largest size. A coupling is the size of eQVzz/h, for the isotope's tabulated quadrupole moment Q (Stone, IAEA, INDC(NDS)-0833, 2021). A site's number counts its element's sites in the structure's order.", "The gradients are those of the magnetic state, whose order, uneven filling of the orbitals or slight distortion can give a site a gradient or an asymmetry that the structure's symmetry forbids. Where it makes a site's atoms differ, the largest is given. An NQR line leaves out the hyperfine field of that order, which would split it.", "The remaining notes are on the crystal's structure and ground state.", "In our tests on oxides, the gap in r²SCAN with a U missed measured ones by 0.5 eV on average, and was about as often too wide as too narrow.", "r²SCAN+U can choose the wrong magnetic order, or give one to a crystal that really has none."], "caution": "Some of these results are doubtful; see the notes after them.", "structure": {"cell": {"a": 14.524, "b": 4.365, "c": 8.439, "beta": 107.08}, "sites": [["La", "8f", 0.1689, 0.0073, 0.0844], ["Mn", "4e", 0, 0.4609, 0.25], ["O", "8f", 0.0012, 0.2366, 0.4067], ["O", "8f", 0.096, 0.3225, 0.7965], ["O", "8f", 0.2439, 0.4818, 0.622]], "relaxed_in": "r²SCAN+U (U = 1.7 eV on Mn)", "starting_structure": "a guess, made by putting other elements into another crystal's structure, and relaxing or resizing it with learned potentials"}, "values": {"sites": {"La": {"Vzz_1e21_V_per_m2": -7.45, "asymmetry": 0.61, "isotope": "139La", "quadrupole_coupling_size_MHz": 37.1, "highest_NQR_line_MHz": 7.64}, "Mn": {"Vzz_1e21_V_per_m2": 7.91, "asymmetry": 0.12, "Vzz_axis": "along b", "isotope": "55Mn", "quadrupole_coupling_size_MHz": 63.2, "highest_NQR_line_MHz": 18.9}, "O1": {"Vzz_1e21_V_per_m2": 6.34, "asymmetry": 0.73, "isotope": "17O", "quadrupole_coupling_size_MHz": 3.92, "highest_NQR_line_MHz": 1.08}, "O2": {"Vzz_1e21_V_per_m2": -6.53, "asymmetry": 0.92, "isotope": "17O", "quadrupole_coupling_size_MHz": 4.04, "highest_NQR_line_MHz": 1.08}, "O3": {"Vzz_1e21_V_per_m2": -0.99, "asymmetry": 0.99, "isotope": "17O", "quadrupole_coupling_size_MHz": 0.616, "highest_NQR_line_MHz": 0.163}}}, "ground_state": {"method": "r²SCAN+U", "program": "dft", "energy_above_hull_meV_per_atom": 87, "magnetic_order": "antiferromagnetic", "kind_of_order_is_decided_in_this_method": false}, "notes_on_the_results": {"notes": ["By Löwdin's projections, Mn's d orbitals hold 5.13 electrons, and dxy + dx²−y² − (dxz + dyz)/2 − dz² is +0.27, with z along the axis of Vzz. These counts move charge from anions to cations, so they compare only between sites with like neighbours, and to about 0.03 electron. A positive imbalance makes Vzz more positive, but uneven p orbitals, which aren't counted, often outweigh it.", "Where the asymmetry is near 1, Vzz's sign and axis say little.", "The remaining notes are on the crystal's structure and ground state.", "The magnetic order is undecided, since the lowest states are too close to rank with confidence.", "The gap depends on the order: in r²SCAN+U and on the same k-points, another state, with a net moment of 1.0 μB per formula unit, has a gap that is 0.41 eV narrower.", "The electrons with a U may settle in several states, and this is the lowest that a search found in this cell."]}, "run_times": {"this_property": ["r²SCAN+U single point with electric field gradients (36 atoms, 72 k-points, spin-polarised): 59 s on 16 vCPUs (AMD EPYC).", "r²SCAN+U single point (36 atoms, 72 k-points, spin-polarised): 78 s on 16 vCPUs (AMD EPYC).", "Together these used 37 vCPU-minutes."]}}